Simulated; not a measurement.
{"film": "amorphous In–Sn–Zn oxide (In:Sn:Zn = 4:1:1)", "defect": "a proton", "series": "Protons in whole cells of amorphous oxides, from film to film", "method": "Plane-wave PAW DFT in our DFT code, at the one k-point (¼, ¼, ¼) and at the film's own fixed lattice. r²SCAN found the structures, with the middle of a smooth cutoff at 330 eV in the searches and then at 540 eV. HSE06, DD-PBE0 and HISS are single points at those structures, at 510 eV. DD-PBE0 has 1/ε∞ = 0.248 of exact exchange, by the film's calculated ε∞, and HISS is a double range-separated hybrid. An even number of electrons was relaxed without spin, and then tested for a lower magnetic state in r²SCAN, but not in the hybrids. \"HSE06, relaxed\" has each structure converged again in HSE06. The search alone was at the k-point (½, ½, ½). A site is named by the metals about its O in the perfect film. The proton was relaxed from three starts on every O, and from more on the lower ones, with no anneal of the film. The hydride was relaxed in holes throughout the cell, and again about the lowest. A minimum or a hop wasn't kept if its atoms that move over 0.5 Å are 20 or more, and form a chain across the cell, and so join their own images. A glass can relax for good when it's disturbed. So at low or limiting minima the defect was undone and the film relaxed, and any gain of over 0.05 eV was added back there, and at each minimum that is nearer to that film than to the first. That test can miss a gain, so a low site may still owe some of its depth to one. It can also find a gain that a form hadn't taken, which puts that form too high. At −1, H was also searched throughout the cell as a hydroxyl beside two electrons that metals trap, mostly by drawing two metals together as the O between them made way, or by making room for a lone pair on any Sn, Sb or Ge. That search was at (¼, ¼, ¼), and passed over any form whose undoing left the glass itself lower. Each such form has its own correction for images. It had no hops, so how fast it arises is unknown. The table's energies are r²SCAN single points at 540 eV on the search's structures. An O's lowest minimum may also be one that the search for hops came upon, and the low sites were searched hardest. The cell's lowest were relaxed again at 540 eV. A formation energy has the Fermi level at the same method's conduction edge, with the atoms at rest, counts O from ½O₂ and H from ½H₂, and has Kumagai and Oba's correction for a charge's images, as the mean over the cell's converged structures at that charge. The level is the Fermi level at which the lowest forms that were found at the two charges tie, wherever they lie in the cell. It's counted from that edge, so one in the gap is negative. Lengths, charges and harmonic wavenumbers are r²SCAN's. A metal counts as bonded to O and to H within 2.65 and 2.45 Å for In, 2.6 and 2.35 Å for Sn and 2.5 and 2.25 Å for Zn. A bond to O is broken or made if it passes that by 0.15 Å on both sides.", "film's_making": "The film is modelled by 6 cubic and periodic cells of 150 atoms, with no surface and no hydrogen of their own. They're fully oxidised (In at +3, Sn at +4, Zn at +2), so no cation dopes them, and they have no carriers. A learned potential cooled each from a melt, at 30 K/ps from 1,900 to 700 K, at no pressure. Its cations began mixed at random, and cells so small can't show whether they would separate. r²SCAN relaxed the cells to zero pressure, though a cube keeps a shear stress, mostly of 1 to 2 GPa, and aged them: it put a vacancy (neutral, and +2) or a proton at each O, or a hydride beside each metal atom, relaxed, undid that and relaxed again, and kept forms that were over 0.04 eV lower with no O–O or metal–metal bond. A wider search can still find lower ones. A sputtered or ALD film isn't made so, and its structure may differ.", "known_errors": "The following tests are of the same methods in amorphous In–Ga–Zn oxides, and not in this film. In six cells of different compositions, r²SCAN's search for the proton went on with more starts at every O and about 70% more hops, which lowered the lowest site in one, by 0.06 eV. An anneal by a learned potential, of 32 ps at up to 900 K, then led to a deeper site in two, by 0.12 and 0.18 eV (9 and 15% of the long-range barrier), or in all six, by up to 0.5, if changes that span the cell count. None of those cells was of lowered density. Some of a site's depth in a hybrid may be a gain of the film's that r²SCAN lacks. The remaining tests were of defects at single sites in such films. Forms in five compositions were relaxed again in cells eight times as large, in r²SCAN at the lower cutoff and with no new search. Some bare vacancies then gave their electrons to the band, and fell by 0.4 to 1.5 eV (30% of r²SCAN's gap or more), so the small cell can hold forms that a film wouldn't. They were all three neutral ones whose filled level lay within 0.3 eV of the conduction edge, three of 13 from there to 0.7, and seven of nine at +1 within 0.6, but none of 13 deeper forms. With electrons kept at the defect, 39 levels moved by 0.05 eV (root mean square; 4% of that gap), and 81 formation energies by 0.06, but 20 others, in which more than five atoms move over 0.5 Å, by 0.18 (15%). At the same structures, 16 r²SCAN levels differed in VASP by 0.04 eV, and 40 formation energies by 0.07 (root mean squares; 3 and 5% of the gap). From each method's conduction edge, 29 levels lay on average 0.57 eV higher in r²SCAN than in the RPA with G₀W₀'s edge, and 0.40 higher in HSE06 (19 and 14% of G₀W₀'s gap). DD-PBE0's and HISS's differed from the RPA's by 2 and 5% of it (root mean squares), though their gaps are 17% wider. Those tests were made before the hydroxyl was searched at −1. With about twice the starts its energy stayed within 0.05 eV at 17 of 24 sites, fell at six, by up to 0.3 eV (about 25% of r²SCAN's gap), and rose at one, by 0.4. A site then also starts from the whole cell's other minima, which lowered about one in eight, by a median of 0.3 eV and up to 1.2. Others may be missed by as much. In cells eight times as large, 20 forms with two electrons trapped beside one H were relaxed again too. Five of the nine whose filled level lay over r²SCAN's conduction edge or within 0.3 eV of it gave them to the band, but none of 11 deeper ones. With their electrons kept, their levels moved by 0.05 eV (root mean square; 3% of r²SCAN's gap). With the hydroxyl, 13 r²SCAN levels differed in VASP by 0.02 eV (2% of the gap), and 11 lay on average 0.57 eV over the RPA's, HSE06's 0.36 over, DD-PBE0's 0.04 under and HISS's 0.06 over (19, 12, 1 and 2% of G₀W₀'s gap). The correction for images puts its whole charge at the H, which by a model of two point charges lowers its level by about 0.02 eV.", "lab_check": "Nothing that this method gives for defects in this film has been checked against measurements. Against six measured amorphous oxides with Sn or Mg, HSE06's gaps were on average 31% too narrow, and HISS's and DD-PBE0's 12 and 15% off (root mean squares). What follows is of the same method in oxides of In, Ga and Zn alone. We found no measured thermodynamic level or formation energy of this defect in an amorphous film, so those and their trends with composition are unchecked. r²SCAN and HSE06 make H a shallow donor in crystalline ZnO, In₂O₃ and β-Ga₂O₃, as H or muonium is observed to be, while DD-PBE0 and HISS put its (+1/−1) level 0.3 eV under β-Ga₂O₃'s conduction edge. In dense amorphous InGaZnO₄ each method makes the lowest H⁺ stabler than the lowest H⁻ up to the conduction edge, in all eight cells, and in HSE06 no neutral atom was stable at any of 58 sites, as measured carriers and muons imply. A hydroxyl beside two trapped electrons, which was searched after that check, is stabler than the cell's lowest H⁺ at the edge in one of them in DD-PBE0 and HISS, and in none in r²SCAN or HSE06. With no bar set, H⁻'s filled level there (at the 50 or so sites where it stood out from the valence band) was on average 27% shallower in HSE06 than a measured state that grows with H but may be OH's, and 3 to 6% deeper in HISS and DD-PBE0. Five of hydrogen's harmonic wavenumbers in crystalline ZnO and In₂O₃ were 5.3% from measured ones in r²SCAN (root mean square, with the stretches' anharmonicity taken out), which just misses our bar of 5%. HSE06's gap of amorphous InGaZnO₄ is 21% under measured ones, and DD-PBE0's and HISS's are 8 to 9% over.", "cell": {"name": "cell 5", "atoms": "In40 Sn10 Zn10 O90", "side_Å": 12.62, "film's_density_g/cm³": 6.72, "defects_per_cm³": "5e+20"}, "table_in_r²SCAN": {"columns": "the O and its metals; and at its lowest minimum, H's distances to that O and to the next in Å, the furthest move of an atom of the film in Å, and the energy. Energies are in eV, over the table's lowest.", "rows": ["60 In3Sn 1.020 1.51 0.6 1.40", "61 Sn3 0.973 2.01 0.6 0.93", "62 In3 0.975 2.28 1.2 0.78", "63 In2Sn 1.006 1.68 1.1 0.27", "64 In3Zn 1.008 1.59 0.6 0.98", "65 In2Sn 0.973 2.13 0.2 1.08", "66 In3Zn 0.967 2.22 1.1 1.66", "67 In3 0.974 2.24 1.2 0.70", "68 In4 1.001 1.56 0.7 0.54", "69 In4 0.985 1.96 0.8 1.51", "70 In3Sn 1.000 1.68 0.9 0.31", "71 InZn2 0.989 1.82 0.2 0.33", "72 In2Sn 0.983 1.79 1.1 0.29", "73 Sn2Zn 0.994 1.61 0.2 1.22", "74 In3 1.004 1.64 0.6 0.46", "75 In3 1.017 1.61 1.2 0.56", "76 In3Sn 1.016 1.74 0.8 1.37", "77 In3 1.009 1.64 0.3 0.12", "78 In3Zn 0.970 2.65 0.8 1.00", "79 In2Sn2 0.987 1.91 0.5 0.96", "80 InSnZn 1.026 1.59 0.3 0.56", "81 In3Zn 1.000 1.60 0.7 0.30", "82 InSnZn2 0.986 2.00 0.4 1.96", "83 In2Sn 0.969 2.28 0.2 0.65", "84 In3 1.043 1.50 0.9 0.11", "85 SnZn2 0.969 2.36 0.7 1.05", "86 In2Sn 1.018 1.69 0.5 1.54", "87 In3 1.060 1.45 0.7 0.64", "88 In3Zn 0.973 2.23 1.4 0.79", "89 InSn2Zn 0.968 2.46 0.9 2.01", "90 In3Sn 1.012 1.60 0.6 1.84", "91 In3 1.004 1.70 0.9 1.21", "92 In3Zn 1.023 1.57 0.7 1.61", "93 In3 0.996 1.84 0.4 0.54", "94 InSnZn 0.969 2.66 0.3 0.50", "95 In3 0.970 2.33 0.3 0.75", "96 In4 0.971 2.37 0.6 1.44", "97 In2Zn 1.026 1.56 0.4 0.20", "98 In2Sn2 0.997 1.59 0.9 1.98", "99 In2Sn2 0.973 2.02 0.6 2.41", "100 InSn2 0.978 2.29 0.3 1.27", "101 In4 1.039 1.45 1.0 0.83", "102 In3Zn 0.992 1.85 0.4 1.00", "103 In2Sn 1.010 1.60 1.1 1.09", "104 In3Sn 0.971 2.27 0.9 1.20", "105 InSnZn 0.986 1.95 0.7 1.03", "106 InSnZn 0.977 1.98 0.7 1.37", "107 InZn3 0.975 1.70 0.4 0.97", "108 In2Sn 0.984 1.98 0.2 0.90", "109 In3Sn 0.993 1.75 1.3 1.39", "110 InSnZn 0.980 1.85 1.9 0.48", "111 In2SnZn 0.990 1.80 0.5 1.81", "112 In2Sn 0.980 2.15 1.1 0.64", "113 In4 0.988 1.85 1.0 1.05", "114 In2Sn 0.975 1.93 0.7 0.28", "115 InSn2 0.975 2.12 0.5 1.18", "116 In2Sn2 0.992 1.92 0.7 1.64", "117 In3 0.974 2.07 1.0 0.57", "118 In2Sn 0.972 2.51 0.4 0.88", "119 In2SnZn 0.973 2.14 0.4 1.50", "120 In4 1.002 1.65 0.7 0.71", "121 In2Zn 1.018 1.57 0.9 0.00", "122 In3Sn 0.974 1.84 0.7 1.35", "123 In2Sn 0.972 2.00 0.2 1.74", "124 In2Sn 0.987 1.91 0.3 0.89", "125 In3Sn 0.989 1.83 1.4 0.62", "126 In3Zn 0.997 1.78 1.0 1.23", "127 In2Sn 0.986 1.86 0.5 1.08", "128 InSnZn 0.992 1.74 0.5 0.40", "129 In4 0.973 2.14 1.0 0.51", "130 InSnZn2 0.977 2.12 0.4 1.57", "131 In2Sn 0.992 1.89 0.3 0.45", "132 In3 1.000 1.69 0.5 1.10", "133 In2Sn 0.973 2.29 0.7 0.97", "134 In3Zn 1.026 1.57 1.2 0.52", "136 InSn2 0.986 1.96 0.8 0.69", "137 In2Zn 0.976 2.05 1.6 0.68", "138 In2Zn 0.985 1.74 0.7 0.72", "139 In3Zn 0.986 1.89 1.1 0.78", "140 In3Sn 0.984 2.10 0.3 1.48", "141 In3Zn 1.003 1.68 1.1 0.29", "142 In3Zn 1.047 1.39 0.3 1.36", "143 In3Zn 0.961 2.35 0.7 1.08", "144 In2Zn 0.990 1.86 0.2 0.76", "145 In2Zn2 1.018 1.57 0.4 1.67", "146 In4 0.971 2.50 1.4 0.64", "147 In3Zn 0.996 1.78 0.7 1.00", "148 In4 0.983 1.82 0.9 0.99", "149 In4 0.995 1.67 0.5 1.10"], "mean_eV": 0.97, "standard_deviation_eV": 0.5, "mean_by_metals_eV": {"In2Zn": "0.47 at 5 sites", "In3": "0.63 at 12 sites", "InSnZn": "0.73 at 6 sites", "In2Sn": "0.85 at 15 sites", "In4": "0.93 at 10 sites", "In3Zn": "0.97 at 14 sites", "InSn2": "1.05 at 3 sites", "In3Sn": "1.22 at 9 sites", "In2Sn2": "1.75 at 4 sites"}}, "O_on_which_no_minimum_was_kept": {"In3Sn": 1}, "cell's_gap_eV": {"r²SCAN": 1.11, "HSE06": 2.09, "DD-PBE0": 2.77, "HISS": 3.01, "HSE06, relaxed": 2.17}, "lowest_at_charge_+1": [{"site": "O 121 (In2Zn)", "its_metals_in_the_perfect_film_(and_how_many_O_each_has)": "Zn at 1.93 Å (4 O), In at 2.10 Å (5 O), In at 2.10 Å (5 O)", "hydrogen_is": "a hydroxyl", "hydrogen": [{"nearest_O_Å": 1.016, "next_O_Å": 1.58, "between_those_O_Å": 2.58, "nearest_O's_metals": "Zn at 2.04 Å (4 O), In at 2.21 Å (5 O), In at 2.30 Å (6 O)", "Bader_charge_e": 0.62}], "H's_wavenumbers_cm⁻¹": [2736, 1258, 1110], "film's_change": {"furthest_move": "O by 0.94 Å", "move_over_0.5_Å": "2 O and 1 Zn", "bonds_broken": "1 In–O and 1 Zn–O", "bonds_made": "1 In–O and 1 Zn–O"}, "atoms_within_3.5_Å_xyz": "H 0.00 0.00 0.00; O 0.20 0.01 -1.00; O -0.57 0.22 1.46; Zn -1.31 1.34 -1.33; In 2.41 0.01 -0.92; O -2.52 -0.30 -0.68; In -1.16 -1.57 -1.97; O 2.24 -1.69 0.20; Zn 0.74 -2.87 0.25; In -2.60 -0.73 1.42; O -0.87 2.94 -0.29; In -1.22 2.25 1.86; In 0.27 -0.83 3.06; O 2.54 1.98 -0.34; O -1.02 -3.08 -0.55", "formation_energy_eV": {"r²SCAN": -1.81, "HSE06": -1.69, "DD-PBE0": -1.4, "HISS": -1.39, "HSE06, relaxed": -1.66}}, {"site": "O 84 (In3)", "its_metals_in_the_perfect_film_(and_how_many_O_each_has)": "In at 2.08 Å (5 O), In at 2.12 Å (5 O), In at 2.20 Å (6 O)", "hydrogen_is": "a hydroxyl", "hydrogen": [{"nearest_O_Å": 1.042, "next_O_Å": 1.51, "between_those_O_Å": 2.54, "nearest_O's_metals": "In at 2.13 Å (5 O), In at 2.26 Å (5 O), In at 2.35 Å (6 O)", "Bader_charge_e": 0.63}], "H's_wavenumbers_cm⁻¹": [2271, 1260, 1157], "film's_change": {"furthest_move": "O by 0.90 Å", "move_over_0.5_Å": "2 O and 1 Zn", "bonds_broken": "1 In–O and 1 Zn–O", "bonds_made": "1 In–O and 1 Zn–O"}, "atoms_within_3.5_Å_xyz": "H 0.00 0.00 0.00; O -0.38 0.12 0.96; O 0.33 -0.08 -1.47; Zn -1.03 1.25 -1.87; O -2.41 -0.41 -1.13; In -2.51 -0.85 0.93; In 0.42 -0.95 2.62; In 2.45 -0.08 -1.41; In -1.11 2.23 1.34; O 2.40 -1.78 -0.26; In -0.97 -1.60 -2.41; O -0.72 2.87 -0.77; Zn 0.89 -2.94 -0.23; O 2.67 1.89 -0.81; O -0.87 -3.16 -1.00; O 0.29 -2.93 1.77; O -2.95 1.28 1.26", "formation_energy_eV": {"r²SCAN": -1.7, "HSE06": -1.58, "DD-PBE0": -1.28, "HISS": -1.26, "HSE06, relaxed": -1.54}}], "lowest_H⁻_at_charge_−1,_from_143_starts": [{"hydrogen_is": "H on metal", "hydrogen": [{"nearest_O_Å": 2.299, "its_metals": "Sn at 1.70 Å (4 O)", "Bader_charge_e": -0.33}], "H's_wavenumbers_cm⁻¹": [1951, 727, 465], "film's_change": {"furthest_move": "Sn by 0.85 Å", "move_over_0.5_Å": "1 Sn and 2 O", "bonds_broken": "1 In–O and 2 Sn–O", "bonds_made": "2 Sn–O and 1 Zn–O"}, "atoms_within_3.5_Å_xyz": "H 0.00 0.00 0.00; Sn 1.15 1.17 -0.47; O -0.14 -1.78 -1.45; O -0.41 -1.72 1.68; O -0.39 2.60 -0.18; In -2.12 -0.49 1.57; O 2.43 -0.23 -1.32; O -2.85 0.45 -0.22; O 2.21 1.54 1.22; In -2.07 -1.02 -1.88; O -1.24 1.21 2.44; Sn -0.52 -3.07 0.09; O -2.41 -2.15 0.03; Sn -2.23 2.20 -1.11; O -1.87 0.89 -2.64; O 1.27 2.24 -2.23; In 1.90 -2.29 -1.70", "formation_energy_eV": {"r²SCAN": 1.1, "HSE06": 1.01, "DD-PBE0": 0.7, "HISS": 0.59, "HSE06, relaxed": 0.98}}, {"hydrogen_is": "H on metal", "hydrogen": [{"nearest_O_Å": 2.296, "its_metals": "Sn at 1.70 Å (4 O)", "Bader_charge_e": -0.32}], "H's_wavenumbers_cm⁻¹": [1966, 721, 471], "film's_change": {"furthest_move": "Sn by 0.85 Å", "move_over_0.5_Å": "1 Sn and 1 O", "bonds_broken": "2 Sn–O", "bonds_made": "1 Sn–O"}, "atoms_within_3.5_Å_xyz": "H 0.00 0.00 0.00; Sn 1.13 1.17 -0.49; O -0.17 -1.77 -1.45; O -0.46 -1.70 1.68; O -0.39 2.61 -0.20; In -2.18 -0.51 1.57; O 2.39 -0.20 -1.40; O -2.73 0.44 -0.29; O 2.14 1.53 1.23; In -2.09 -0.99 -1.89; O -1.36 1.20 2.52; Sn -0.56 -3.06 0.09; O -2.47 -2.18 0.04; Sn -2.21 2.21 -1.16; In 1.88 -2.26 -1.69; O -1.85 0.91 -2.71; O 1.27 2.27 -2.25", "formation_energy_eV": {"r²SCAN": 1.17, "HSE06": 1.09, "DD-PBE0": 0.78, "HISS": 0.68, "HSE06, relaxed": 1.06}}], "level_(+1/−1)_with_H⁻_alone_at_−1,_from_the_conduction_edge_eV": {"r²SCAN": 1.45, "HSE06": 1.35, "DD-PBE0": 1.05, "HISS": 0.99, "HSE06, relaxed": 1.32}, "methods_agree_on_its_sign": true, "lowest_hydroxyls_beside_two_trapped_electrons_at_charge_−1,_from_367_starts": [{"hydrogen_is": "a hydroxyl", "hydrogen": [{"nearest_O_Å": 0.97, "next_O_Å": 2.42, "between_those_O_Å": 3.38, "nearest_O's_metals": "In at 2.19 Å (5 O), Sn at 2.29 Å (6 O), In at 2.55 Å (5 O)", "Bader_charge_e": 0.57}], "trapped_electrons": {"of_the_highest_filled_level": "Sn with 3 O has 28% (and gains 0.97 e)"}, "H's_wavenumbers_cm⁻¹": [3674, 961, 578], "film's_change": {"furthest_move": "Sn by 1.63 Å", "move_over_0.5_Å": "1 Sn and 2 O", "bonds_broken": "1 In–O and 3 Sn–O", "bonds_made": "1 Sn–O"}, "atoms_within_3.5_Å_xyz": "H 0.00 0.00 0.00; O -0.75 0.22 -0.58; O 2.08 -0.27 1.22; O -0.30 1.63 1.96; In -0.43 -1.16 -2.24; O 1.34 -1.79 -1.33; Sn -1.96 1.59 0.80; O -0.08 -2.67 0.95; In 0.08 2.16 -2.01; Sn 1.89 -2.23 0.57; In 1.72 2.02 1.42; O 1.60 2.48 -0.68; O -2.51 -0.23 1.77; O 0.74 0.42 -3.03; O -1.48 2.84 -0.71; Sn -1.47 -2.02 2.42", "formation_energy_eV": {"r²SCAN": 0.25, "HSE06": 0.21, "DD-PBE0": -0.09, "HISS": 0.07, "HSE06, relaxed": 0.17}, "notes": ["Here, in r²SCAN, the highest filled level lies over the conduction edge or within 0.3 eV of it, so in a larger cell the band may take its electrons.", "The film doesn't go back once this form is undone, but in r²SCAN stays 0.46 eV over where it began, which could hide a gain of its own."]}, {"hydrogen_is": "a hydroxyl", "hydrogen": [{"nearest_O_Å": 0.989, "next_O_Å": 1.65, "between_those_O_Å": 2.64, "nearest_O's_metals": "In at 2.09 Å (5 O), In at 2.18 Å (5 O)", "Bader_charge_e": 0.63}], "trapped_electrons": {"of_the_highest_filled_level": "In with 3 O has 26% (and gains 0.74 e), In with 5 O has 11% (and gains 0.29 e)", "closest_of_those_metals": "In–In at 2.79 Å, against 3.30 in the perfect film"}, "H's_wavenumbers_cm⁻¹": [3197, 1101, 890], "film's_change": {"furthest_move": "O by 1.71 Å", "move_over_0.5_Å": "1 O and 1 In", "bonds_broken": "2 In–O", "bonds_made": "1 In–O"}, "atoms_within_3.5_Å_xyz": "H 0.00 0.00 0.00; O 0.85 -0.39 -0.33; O -1.40 0.62 0.61; In 2.08 1.31 -0.92; In -1.84 -1.23 1.53; O 0.12 -1.83 2.04; In 0.93 -1.70 -1.95; Zn -2.78 1.14 -0.66; O 1.76 2.38 0.94; In -0.22 2.19 -2.23; O -1.86 -2.61 0.05; Sn -1.70 1.93 2.18; O 2.73 -0.24 2.16", "formation_energy_eV": {"r²SCAN": 0.34, "HSE06": 0.19, "DD-PBE0": -0.11, "HISS": -0.06, "HSE06, relaxed": 0.14}, "notes": ["Here, in r²SCAN, the highest filled level lies over the conduction edge or within 0.3 eV of it, so in a larger cell the band may take its electrons.", "The film doesn't go back once this form is undone, but in r²SCAN stays 0.12 eV over where it began, which could hide a gain of its own."]}], "that_level_with_the_lower_of_H⁻_and_a_hydroxyl_beside_two_trapped_electrons_eV": {"r²SCAN": 1.03, "HSE06": 0.94, "DD-PBE0": 0.65, "HISS": 0.67, "HSE06, relaxed": 0.9}, "methods_agree_on_that_one's_sign": true, "note_on_it": "In r²SCAN it rests on a shallow trap, whose electrons the band may take in a larger cell.", "notes": ["The defect was undone at 60 minima of charge +1, and the film gained under 0.05 eV at each."], "run_times": ["rough r²SCAN relaxations of a search, in our DFT code, 168 runs (150 to 151 atoms): 57 to 2,406 s each on 4 vCPUs (AMD EPYC, AMD EPYC 9755, Intel Xeon).", "r²SCAN single points at the search's sites, with the search for lower states, in our DFT code, 4 runs (151 atoms): 60 to 96 s each on one H100.", "r²SCAN relaxation and single point, in our DFT code, 13 runs (150 to 151 atoms): 145 to 433 s each on 8 vCPUs (AMD EPYC, AMD EPYC 9755, Intel Xeon).", "single points in HSE06, DD-PBE0, HISS, with the search for lower states, in our DFT code, 26 runs (150 to 151 atoms): 35 to 65 s each on one H100.", "HSE06 relaxation and single point, in our DFT code, 11 runs (150 to 151 atoms): 20 to 33 s each on one H100.", "single points in r²SCAN, HSE06, DD-PBE0, HISS, with the search for lower states, in our DFT code (150 atoms): 2,182 s on 32 vCPUs (AMD EPYC).", "single points in HSE06, with the search for lower states, in our DFT code (150 atoms): 34 s on one H100.", "the whole cell's rough r²SCAN force constants, by finite differences, in our DFT code, 21 runs (151 atoms): 106 to 160 s each on one H100.", "r²SCAN saddle search and single point, in our DFT code, 15 runs (151 atoms): 227 to 428 s each on 8 vCPUs (AMD EPYC, AMD EPYC 9755, Intel Xeon).", "HSE06 saddle search and single point, in our DFT code, 15 runs (151 atoms): 28 to 60 s each on one H100.", "the molecule H₂ in each method, in our DFT code (2 atoms): 56 s on one H200.", "r²SCAN force constants by finite differences, in our DFT code, 10 runs (151 atoms): 205 to 635 s each on 8 vCPUs (AMD EPYC 9755, Intel Xeon)."]}